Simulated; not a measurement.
{"formula": "CrRuGa", "space_group": "I4mm", "property": "Bader charges", "method": {"name": "r²SCAN, with Bader's analysis of the density", "program": "our DFT code", "known_error": "In our tests on over 100 crystals, our DFT code's and VASP's mean charges of an element differed by 0.01 e in the median, and by about 0.3 e at most, in perchlorates, where our DFT code's match a calculation with all the electrons."}, "notes": ["A Bader charge is not an oxidation state: in a salt it's usually smaller, and in an alloy it also counts how the atoms share the space.", "Our own script averages the atoms' charges, and gives any maximum of the density on a bond between two like atoms of a non-metal or metalloid to those atoms.", "Electrons between the atoms, as in an electride, count as an atom's unless the density has a maximum there.", "The remaining notes are on the crystal's structure and ground state.", "r²SCAN puts the magnetic metals Cr, Fe and Co too low in energy beside many of their compounds, so one that has been made can seem unstable, most of all where that element is among its competing phases.", "r²SCAN can give a metal moments that are too large, or that the real one lacks, and can choose the wrong order.", "r²SCAN's large moments on Cr made several metals' volumes over 5% too large in our tests."], "values": {"mean_charges_e": {"Cr": 0.71, "Ru": -0.81, "Ga": 0.09}, "mean_basin_volumes_Å3": {"Cr": 10.8, "Ru": 17.1, "Ga": 12.8}}, "structure": {"cell": {"a": 3.052, "c": 8.742}, "sites": [["Cr", "2a", 0, 0, 0], ["Ru", "2a", 0, 0, 0.3328], ["Ga", "2a", 0, 0, 0.6719]], "relaxed_in": "r²SCAN", "starting_structure": "a calculated one from the Alexandria database"}, "ground_state": {"method": "r²SCAN", "program": "our DFT code", "energy_above_hull_meV_per_atom": 72, "magnetic_order": "antiferromagnetic"}, "run_times": {"this_property": ["Our DFT code, r²SCAN single point with Bader charges (6 atoms, 1,024 k-points, spin-polarised): 92 s on 4 vCPUs (Intel Xeon)."]}}